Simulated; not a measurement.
{"formula": "URhSi", "space_group": "Pnma", "property": "relaxed structure and formation energy", "method": {"name": "r²SCAN", "program": "dft", "known_error": "On compounds of Pa to Cm in our tests, with or without rVV10, it missed over 50 measured formation enthalpies by 0.07 to 0.08 eV per atom and 147 volumes by 2.2% on average."}, "notes": ["A learned potential took the relaxation's first steps, and DFT finished it. No distortion of lower symmetry was looked for, except any that an order of spins or orbitals brings, so the crystal may be unstable against one.", "The values with spin–orbit coupling rest on a further run, with no atom moved and the spins started along c. All the others leave it out. With Pa to Cm we haven't tested the coupling's effect on the formation energy, which can differ much between functionals.", "The hull is built from a list of measured and predicted phases of these elements, in the same method. Most of those were relaxed by a learned potential and then loosely by DFT, which in a few left the potential's cell as it was.", "In our tests the cohesive energies of 22 transition metals missed by 0.4 eV per atom on average, and a compound carries its elements' errors in proportion.", "In our tests the cohesive energies of Th to Cm missed by up to 1 eV per atom.", "The states at the Fermi level are averaged over about 0.1 eV.", "The formation energy is relative to α-U, fcc Rh and diamond Si.", "A partly filled 5f shell has several states in r²SCAN, and a calculation can end in one that is up to 0.1 eV per atom above the lowest, with another gap and another ranking of the magnetic orders. In our tests, r²SCAN's volumes for metals with moments on uranium ran from 4% too small to 7% too large.", "The moments on uranium are the spins alone, without the orbital moment, which opposes the spin and is usually as large or larger. The real moments on uranium, and their order, may be quite different, and in many such metals they vanish.", "Uranium has no stable isotope, so this crystal is radioactive.", "DFT can miss strong correlation in the 5f bands of uranium, so the real states at the Fermi level may be quite different.", "r²SCAN can give a metal moments that are too large, or that the real one lacks, and can choose the wrong order."], "values": {"formation_energy_eV_per_atom": -0.8, "energy_above_hull_meV_per_atom": 15, "cohesive_energy_eV_per_atom": 5.99, "band_gap_eV": 0.0, "states_at_fermi_level_per_eV_per_atom": 0.94, "unenhanced_sommerfeld_coefficient_mJ_per_K2_per_mol_of_atoms": 2.21, "density_g_per_cm3": 11.31, "volume_Å3_per_atom": 18.06, "magnetic_order": "antiferromagnetic", "kind_of_order_is_decided_in_this_method": true, "net_moment_μB_per_formula_unit": 0.0, "formation_energy_with_spin_orbit_eV_per_atom": -0.811, "band_gap_with_spin_orbit_eV": 0.0, "states_at_fermi_level_with_spin_orbit_per_eV_per_atom": 0.88, "dimensions_of_bonding": 3, "is_polar": false, "nearest_neighbours_Å": {"Rh–Si": 2.47, "U–Rh": 2.93}, "neighbours": {"U": "4 Rh (2 at 2.93, 1 at 3.03 and 1 at 3.10 Å), 6 Si at 2.97 to 3.40 Å and 4 U (2 at 3.22 and 2 at 3.79 Å) [2 more Rh at 3.51 Å]", "Rh": "4 Si (1 at 2.47 and 3 at 2.53 Å), 4 U (2 at 2.93, 1 at 3.03 and 1 at 3.10 Å) and 2 Rh at 3.06 Å", "Si": "4 Rh (1 at 2.47 and 3 at 2.53 Å) and 5 U (1 at 2.97, 2 at 3.00 and 2 at 3.05 Å) [1 more U at 3.40 Å]"}, "shortest_distances_of_other_pairs_Å": {"Si–Si": 3.95}, "lowest_mixture_of_other_formulas": [{"formula": "URh2Si2", "space_group": "I4/mmm", "share_of_atoms": 0.833, "formation_energy_eV_per_atom": -0.978, "structure_is_from": "the Materials Project"}, {"formula": "U", "share_of_atoms": 0.167}], "energy_above_that_mixture_meV_per_atom": 15}, "measured": ["Measured: Sommerfeld coefficient 59 mJ/(K² mol of atoms) (extrapolated from below the Curie temperature, from the heat capacity, on a slightly silicon-poor single crystal).", "Measured: band gap 0 eV (a metal, no gap).", "Measured: saturation moment per atom 0.1903 μB (single crystal, 2 K, SQUID magnetometry).", "Measured: saturation moment per atom 0.1667 μB (single crystal, 1.5 K, magnetization)."], "structure": {"cell": {"a": 7.245, "b": 4.231, "c": 7.071}, "sites": [["U", "4c", -0.0092, 0.25, 0.1715], ["Rh", "4c", 0.1352, 0.25, 0.5731], ["Si", "4c", 0.296, 0.25, 0.8911]], "relaxed_in": "r²SCAN", "before_relaxation": {"source": "a calculated one from the Materials Project", "left_out_as_compressed": true, "compared_with": "the relaxed cell, which is over 3% larger"}}, "notes_on_the_results": {"notes": ["Another structure of this formula, one from the Materials Project in space group Pnma too, with much the same sites but 6% smaller in volume, lies 15 meV per atom above the crystal."]}, "run_times": {"relaxation_and_ground_state": ["r²SCAN single point, 2 runs (12 atoms): 38 s (224 k-points, light settings) and 49 s (54 k-points, spin-polarised) on 4 vCPUs (AMD EPYC).", "r²SCAN single point, 34 runs (spin-polarised): from 28 s (12 atoms, 240 k-points, light settings) to 4.1 min (12 atoms, 224 k-points, light settings) on 16 vCPUs, summing to 49 min.", "r²SCAN relaxation, 6 runs (spin-polarised): from 2.2 min (24 atoms, 96 k-points, 2 steps) to 21 min (24 atoms, 96 k-points, 22 steps) on 16 vCPUs (AMD EPYC), summing to 35 min.", "r²SCAN single point with band energies (12 atoms, 400 k-points, bands at 311 k-points, spin-polarised): 3.1 min on 16 vCPUs (AMD EPYC).", "r²SCAN single point with density of states (12 atoms, 108 k-points, 864-point k-mesh for the density of states, spin-polarised): 55 s on 16 vCPUs (AMD EPYC).", "r²SCAN+SOC single point with density of states (12 atoms, 108 k-points, 864-point k-mesh for the density of states): 5.3 min on 16 vCPUs (AMD EPYC).", "Together these used 25 vCPU-hours."]}}